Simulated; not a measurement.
{"formula": "K2B4O7", "space_group": "P-1", "property": "relaxed structure and ground state", "method": {"name": "PBE0", "program": "dft", "in_general": "The crystal is relaxed with density functional theory in a plane-wave PAW code, using PBE0, a hybrid functional with a quarter of exact exchange, with spin. DFT starts from a learned potential's guess (PET-MAD or PET-OMat) where that lies near the starting structure, and from the starting structure too where the guess goes far. A few collinear magnetic orders are tried wherever a moment survives, and the relaxation keeps the starting symmetry unless such an order lowers it. All this is at 0 K, for perfectly ordered crystals, without zero-point energy, spin–orbit coupling, a Hubbard U or long-range dispersion forces. Here r²SCAN relaxes each crystal first and searches its magnetic orders. PBE0 then relaxes it again on a coarser k-mesh, and its energy is corrected to the usual mesh by the change that r²SCAN shows between the two. In HSE06, where we tested it, that leaves an error of about 2 meV per atom in an insulator, and up to 20 in a metal. Where both functionals give a crystal no moments and a gap of over 0.15 eV, and r²SCAN shows that the coarser mesh displaces its structure, that is corrected in the same way."}, "structure": {"cell": {"a": 6.508, "b": 9.697, "c": 10.436, "alpha": 89.15, "beta": 77.39, "gamma": 78.95}, "sites": [["K", "2i", 0.1413, 0.1226, 0.0389], ["K", "2i", 0.1625, 0.519, 0.1249], ["K", "2i", 0.2558, 0.998, 0.4078], ["K", "2i", 0.2874, 0.6256, 0.5011], ["B", "2i", 0.051, 0.1538, 0.7304], ["B", "2i", 0.1744, 0.2962, 0.5441], ["B", "2i", 0.3055, 0.9097, 0.7321], ["B", "2i", 0.3142, 0.3125, 0.7468], ["B", "2i", 0.3645, 0.8056, 0.1584], ["B", "2i", 0.3732, 0.5549, 0.8095], ["B", "2i", 0.3907, 0.2966, 0.314], ["B", "2i", 0.4365, 0.7729, 0.906], ["O", "2i", 0.0181, 0.2261, 0.6071], ["O", "2i", 0.1517, 0.8687, 0.1856], ["O", "2i", 0.1542, 0.2326, 0.8033], ["O", "2i", 0.1785, 0.0132, 0.6798], ["O", "2i", 0.1882, 0.3153, 0.412], ["O", "2i", 0.2686, 0.4449, 0.8263], ["O", "2i", 0.2937, 0.8968, 0.8638], ["O", "2i", 0.3046, 0.3476, 0.6085], ["O", "2i", 0.3244, 0.6514, 0.9115], ["O", "2i", 0.3592, 0.257, 0.1887], ["O", "2i", 0.4495, 0.816, 0.642], ["O", "2i", 0.4615, 0.7622, 0.2599], ["O", "2i", 0.4771, 0.4299, 0.3024], ["O", "2i", 0.4811, 0.796, 0.0327]], "relaxed_in": "PBE0", "starting_structure": "a measured one from the Crystallography Open Database", "before_relaxation": {"space_group": "P-1", "cell": {"a": 6.484, "b": 9.604, "c": 10.413, "alpha": 89.28, "beta": 77.25, "gamma": 78.75}, "sites": [["K", "2i", 0.1306, 0.1249, 0.0414], ["K", "2i", 0.1639, 0.52, 0.1255], ["K", "2i", 0.2508, 0.9988, 0.4071], ["K", "2i", 0.2876, 0.6257, 0.5026], ["B", "2i", 0.0498, 0.1547, 0.7321], ["B", "2i", 0.1685, 0.3, 0.5461], ["B", "2i", 0.3088, 0.9112, 0.7296], ["B", "2i", 0.3134, 0.3137, 0.7492], ["B", "2i", 0.3668, 0.8075, 0.1562], ["B", "2i", 0.3747, 0.5566, 0.8119], ["B", "2i", 0.3839, 0.2978, 0.3157], ["B", "2i", 0.4431, 0.7772, 0.9055], ["O", "2i", 0.0119, 0.23, 0.6102], ["O", "2i", 0.1519, 0.8687, 0.181], ["O", "2i", 0.1553, 0.2313, 0.8057], ["O", "2i", 0.1762, 0.0121, 0.6775], ["O", "2i", 0.1803, 0.3206, 0.4147], ["O", "2i", 0.2669, 0.4467, 0.8306], ["O", "2i", 0.2982, 0.9015, 0.8621], ["O", "2i", 0.3034, 0.3501, 0.6101], ["O", "2i", 0.329, 0.6545, 0.9134], ["O", "2i", 0.351, 0.2554, 0.1907], ["O", "2i", 0.4554, 0.8167, 0.639], ["O", "2i", 0.4593, 0.7619, 0.2593], ["O", "2i", 0.4749, 0.431, 0.3019], ["O", "2i", 0.4884, 0.8023, 0.0314]]}}, "values": {"volume_Å3_per_atom": 12.13, "density_g_per_cm3": 2.46, "formation_energy_eV_per_atom": -2.489, "band_gap_eV": 7.29, "least_direct_gap_eV": 7.35, "magnetic_order": "none"}, "measured": ["Measured at an unlisted temperature: a = 6.484 Å, b = 9.604 Å, c = 10.413 Å, α = 89.28°, β = 77.25° and γ = 78.75° (Krogh-Moe, Acta Crystallographica B 28, 3089, 1972; COD 2107366). The relaxed volume is 1.7% larger. In the measured cell, the relaxed fractional coordinates put every atom within 0.09 Å of its measured place."], "notes_on_the_results": {"notes": ["Relaxed K₂B₄O₇: space group P-1, 52 atoms in the primitive cell, 12.13 Å³ per atom, 2.46 g/cm³", "Neighbours: K1 has 8 O (6 at 2.66 to 2.88 and 2 at 3.32 Å) [1 more O at 3.49 Å]. K2 has 6 O at 2.67 to 3.11 Å [2 more O at 3.37 to 3.44 Å]. K3 has 10 O at 2.73 to 3.43 Å [1 more O at 3.58 Å]. K4 has 8 O at 2.67 to 2.97 Å [1 more O at 3.38 Å]. B1, B4, B7 and B8 have 4 O at 1.43 to 1.50 Å. B2, B3, B5 and B6 have 3 O at 1.36 to 1.38 Å. O1 and O9 have 2 B at 1.37 to 1.49 Å (117 to 121° apart) and 3 K (1 at 2.67 and 2 at 3.01 to 3.37 Å). O2, O3, O5, O7, O8 and O12 have 2 B at 1.36 to 1.50 Å (117 to 138° apart) and 2 K at 2.66 to 3.02 Å. O4 and O6 have 2 B at 1.36 to 1.49 Å (129 to 133° apart) and 2 K (1 at 2.69 to 2.77 and 1 at 3.11 to 3.18 Å). O10 and O11 have 2 B at 1.38 to 1.50 Å (110 to 120° apart) and 3 K (2 at 2.76 to 2.86 and 1 at 3.32 to 3.43 Å). O13 has 2 B at 1.37 and 1.50 Å (117° apart) and 3 K (1 at 2.74, 1 at 2.80 and 1 at 3.05 Å). O14 has 2 B at 1.36 and 1.44 Å (135° apart) and 1 K at 2.67 Å. The shortest K–B distance is 3.09 Å and K–K 3.31 Å.", "Formation energy: −2.489 eV per atom, from bcc K (space group Im-3m), α-rhombohedral B (space group R-3m) and O₂ molecules.", "Magnetism: no moments.", "r²SCAN had relaxed the crystal to 11.94 Å³ per atom.", "Band gap (PBE0): 7.29 eV, indirect, from the zone-boundary point k = (0.5, 0.5, 0) to Γ. The least direct gap is 7.35 eV, at Γ. On this structure r²SCAN's gap is 5.40 eV, and its least direct gap is 5.44 eV. Here k is in the reciprocal axes of the conventional cell."]}, "run_times": {"this_calculation": ["The learned potential PET-MAD, first guess at the structure, which DFT may not use (52 atoms): 28 s on 4 vCPUs (Intel Xeon).", "r²SCAN single point, 3 runs (52 atoms): from 15 s (18 k-points, spin-polarised) to 64 s (72 k-points) on 16 vCPUs, summing to 1.9 min.", "r²SCAN single point (52 atoms, 6 k-points): 9 s on 4 vCPUs (AMD EPYC).", "r²SCAN relaxation (52 atoms, 18 k-points, 5 steps): 20 s on 16 vCPUs (Intel Xeon).", "PBE0 relaxation (52 atoms, 6 k-points, 6 steps): 95 s on 16 vCPUs (Intel Xeon).", "r²SCAN single point with band energies, 2 runs (52 atoms, 18 k-points): 27 s (bands at 15 k-points) and 28 s (bands at 74 k-points) on 16 vCPUs (AMD EPYC).", "PBE0 single point with band energies (52 atoms, 12 k-points, bands at 1 k-point): 56 s on 32 vCPUs (AMD EPYC).", "Together these used 1.8 vCPU-hours."]}}